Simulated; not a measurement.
{"formula": "ZnGe0.107Si0.893As2", "space_group": "I-42d", "property": "random alloy", "of": {"alloy": "ZnGe1-xSixAs2", "x": 0.893}, "method": {"name": "r²SCAN on a special quasirandom cell of 112 atoms, at 0 K and without the entropy of mixing; the gap is HSE06's without spin–orbit coupling, self-consistent on one k-point, plus what a dense mesh adds in the end members, and with degenerate band edges averaged", "program": "The DFT code, and icet 4.0 for the arrangement", "known_error": "In our tests on 14 alloys of tetrahedral semiconductors, the gap (with spin–orbit coupling, where that was calculated) was on average 0.2 eV narrower than the measured one (mostly at low temperature); and six alloys' interaction parameters lay on average 0.03 eV from those fitted to phase diagrams, usually above."}, "notes": ["A point with no name holds a band edge of an end member, and in the alloy may lie on a valley's slope.", "The gap with spin–orbit coupling is HSE06's, less the 0.06 eV that the coupling takes from the end members' gaps in r²SCAN, in proportion.", "In our tests two codes' mixing energies differed by up to 1.3 meV per atom, which here would be 0.05 eV in the interaction parameter.", "The cell holds only 3 Ge atoms, so it is a rough stand-in for a random alloy, above all for the bowing.", "The distances are means over each shared site's 4 nearest atoms.", "Coordinates of k are in the reciprocal axes of the conventional cell."], "structure": {"cell": {"a": 5.612, "c": 10.96}, "sites": [["Zn", "4a", 0, 0, 0], [{"Ge": 0.107, "Si": 0.893}, "4b", 0, 0, 0.5], ["As", "8d", 0.2615, 0.25, 0.125]], "relaxed_in": "r²SCAN", "starting_structure": "one between the relaxed ZnGeAs2 and ZnSiAs2, both begun in the structure of ZnGeAs2, which is a measured one from the Crystallography Open Database"}, "values": {"band_gap_eV": 1.77, "band_gap_with_spin_orbit_eV": 1.71, "gap_type": "direct", "valence_top_at": "Γ", "conduction_bottom_at": "Γ", "gaps_to_the_conduction_edge_at_other_points_eV": {"near k = (0.07, 0, 1)": 1.84, "zone-boundary point k = (0.5, 0.5, 0)": 1.9}, "bowing_at_this_x_eV": -0.01, "end_members_gaps_in_this_structure_eV": {"ZnGeAs2": 1.04, "ZnSiAs2": 1.77}, "mixing_energy_meV_per_atom": 0.4, "interaction_parameter_eV_per_shared_site": 0.018, "formation_energy_eV_per_atom": -0.273, "density_g_per_cm3": 4.77, "volume_Å3_per_atom": 21.57, "volume_above_vegards_law_percent": 0.0, "mean_nearest_neighbour_distances_Å": {"Ge–As": 2.43, "Si–As": 2.37}}, "ground_state": {"method": "r²SCAN", "program": "dft", "energy_above_hull_meV_per_atom": 0}, "notes_on_the_results": {"notes": ["Two conduction states at Γ cross in this series. One is zinc blende's s-like state, which is the lower of the two in ZnGeAs2. The cations' order folds the other to Γ from zinc blende's zone boundary, and it's the lower in ZnSiAs2, whose least gap needn't be at Γ. This cell's edge is the folded one, by an unfolding of its semilocal levels onto zinc blende, with the shift that HSE06 gives them in the end members. So its gap at Γ is direct only by folding, and probably absorbs light weakly. The bowing is taken between the end members' HSE06 gaps to that same state, which are 1.82 eV in ZnGeAs2 and 1.77 in ZnSiAs2.", "The structure is the supercell's average, in ZnGeAs2's symmetry, and the atoms lie up to 0.07 Å from its sites. A learned potential took the relaxation's first steps, and DFT finished it.", "The formation energy is relative to hcp Zn, diamond Ge, diamond Si and black As (not its usual form)."]}, "run_times": {"this_property": ["r²SCAN single point, 3 runs (8 atoms): from 9 s (75 k-points, spin-polarised) to 9 s (200 k-points) on 4 vCPUs (AMD EPYC), summing to 27 s.", "r²SCAN relaxation (8 atoms, 5×5×5 k-mesh, 5 steps): 12 s on 4 vCPUs (AMD EPYC).", "r²SCAN single point with band energies, 2 runs (8 atoms, 147 k-points): 9 s (bands at 13 k-points) and 14 s (bands at 70 k-points) on 4 vCPUs (AMD EPYC).", "The learned potential PET-MAD, first guess at the structure, which DFT may not use (8 atoms): 11 s on 4 vCPUs (AMD EPYC).", "r²SCAN single point, 4 runs (8 atoms): from 11 s (245 k-points) to 23 s (112 k-points) on 4 vCPUs (AMD EPYC), summing to 69 s.", "r²SCAN relaxation (8 atoms, 75 k-points, 5 steps): 12 s on 4 vCPUs (AMD EPYC).", "r²SCAN relaxation (112 atoms, 2×2×2 k-mesh, 4 steps): 2.2 min on 16 vCPUs (AMD EPYC).", "r²SCAN single point with band energies, 4 runs (8 atoms): from 9 s (75 k-points, bands at 21 k-points) to 12 s (14 k-points, bands at 4 k-points) on 4 vCPUs (AMD EPYC), summing to 44 s.", "r²SCAN single point with band energies (112 atoms, 1 k-point, bands at 7 k-points): 82 s on 16 vCPUs (AMD EPYC).", "The learned potential PET-MAD, relaxations of the shaken end members, with the choice of their supercell (112 atoms): 93 s on 4 vCPUs (AMD EPYC).", "HSE06 single point with band energies, 4 runs (8 atoms, bands at 4 k-points): from 21 s (14 k-points) to 24 s (5×5×5 k-mesh) on 16 vCPUs (AMD EPYC), summing to 89 s.", "icet and the learned potential PET-MAD, search for a special quasirandom structure, and its relaxation to start DFT from (112 atoms): 43 s on 4 vCPUs (AMD EPYC).", "r²SCAN+SOC single point with band energies, 2 runs (8 atoms, 14 k-points, bands at 4 k-points): 26 to 27 s each on 4 vCPUs (AMD EPYC).", "HSE06 single point with unfolded bands (112 atoms, 1 k-point, bands at 3 k-points): 40 min on 32 vCPUs (AMD EPYC).", "HSE06 single point with unfolded bands, 2 runs (8 atoms, 14 k-points, bands at 2 k-points): 90 s to 2.0 min each on 16 vCPUs (Intel Xeon).", "r²SCAN single point with unfolded bands, 3 runs (bands at 2 k-points): from 5 s (8 atoms, 14 k-points) to 3.7 min (112 atoms, 1 k-point) on 16 vCPUs (Intel Xeon), summing to 3.9 min.", "Together these used 25 vCPU-hours.", "Its runs, timed or not, include those on its pure end members."]}}